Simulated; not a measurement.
{"formula": "SnCl2", "space_group": "Pnma", "property": "an insulator's gap by self-consistent GW, the same whatever the starting functional", "method": {"name": "QSGW, starting from the crystal as relaxed in r²SCAN+rVV10", "program": "VASP 6.6.1; our DFT code", "as_run": ["QSGW, by VASP on top of our DFT code's G₀W₀, on the structure that r²SCAN+rVV10 relaxed in our DFT code, without spin–orbit coupling or phonons. Starting from HSE06, the levels and orbitals are iterated in both G and the screening."], "by_quantity": ["band gap, least direct gap: QSGW"], "in_general": "Quasiparticle self-consistent GW iterates the levels and orbitals until they reproduce themselves, so it doesn't depend on the starting functional. Its screening lacks the attraction between electrons and holes and is too weak, so its gaps were 0.55 eV wider than measured ones on average over 154 crystals (Großmann and colleagues, 2025). Spin–orbit coupling and phonons, which both narrow gaps, are left out. Our DFT code calculates the first step and VASP the further cycles. Our own scripts extrapolate the first step in plane waves and k-points, add the cycles' change, corrected for their coarse mesh, and interpolate onto denser bands."}, "notes": ["QSGW, by VASP on top of our DFT code's G₀W₀, on the structure that r²SCAN+rVV10 relaxed in our DFT code, without spin–orbit coupling or phonons. Starting from HSE06, the levels and orbitals are iterated in both G and the screening.", "Spin–orbit coupling on Sn can narrow the gap by tenths of an eV or more where its p or d states form a band edge, above all a degenerate one."], "values": {"band_gap_by_QSGW_in_eV": 5.47, "least_direct_gap_by_QSGW_in_eV": 5.73}, "structure": {"cell": {"a": 7.828, "b": 4.315, "c": 9.305}, "sites": [["Sn", "4c", 0.2306, 0.25, 0.0708], ["Cl", "4c", 0.0226, 0.25, 0.848], ["Cl", "4c", 0.143, 0.25, 0.4222]], "relaxed_in": "r²SCAN+rVV10", "starting_structure": "a measured one from the Crystallography Open Database"}, "notes_on_the_results": {"notes": ["Band gap by QSGW: 5.47 eV, indirect, from a point near k = (0, 0.33, 0) to the zone-boundary point k = (0.5, 0, 0.5). The least direct gap is 5.73 eV, at the zone-boundary point k = (0.5, 0, 0). Here k is in the reciprocal axes of the conventional cell.", "Between the two edge states HSE06 gives a gap of 3.91 eV, one step of GW from it gives 4.99 and QSGW gives 5.47."], "on_the_method": {"caveats": ["The numerical error is about ±0.16 eV, its largest part from interpolating between the mesh's k-points."], "uncertainty_of_the_calculation": {"band gap": "0.16 eV"}}}, "run_times": {"this_calculation": ["Our DFT code, G₀W₀@HSE06 quasiparticle energies with their ground state (12 atoms, 8 k-points, 770 bands, 100 eV screening cutoff): 52 min on 4 vCPUs (AMD EPYC).", "Our DFT code, G₀W₀@HSE06 quasiparticle energies with their ground state (12 atoms, 20 k-points, 770 bands, 100 eV screening cutoff): 7.5 min on 16 vCPUs (AMD EPYC).", "Our DFT code, G₀W₀@r²SCAN quasiparticle energies with their ground state, 3 runs (12 atoms, 2 k-points): from 63 s (770 bands, 100 eV screening cutoff) to 9.5 min (1,585 bands, 165 eV screening cutoff) on 4 vCPUs (AMD EPYC), summing to 12 min.", "Our DFT code, G₀W₀@r²SCAN quasiparticle energies with their ground state (12 atoms, 2 k-points, 3,064 bands, 260 eV screening cutoff): 14 min on 16 vCPUs (Intel Xeon).", "Our DFT code, r²SCAN+rVV10 single point with band energies, 2 runs (12 atoms, 36 k-points): 12 s (bands at 2 k-points) and 15 s (bands at 8 k-points) on 4 vCPUs."]}}